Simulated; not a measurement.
{"formula": "Ba2SrPd4Sb3", "space_group": "P-4m2", "property": "relaxed structure and formation energy", "method": {"name": "r²SCAN+rVV10", "program": "dft"}, "notes": ["A learned potential took the relaxation's first steps, and DFT finished it. No distortion of lower symmetry was looked for, except any that an order of spins or orbitals brings, so the crystal may be unstable against one.", "The values with spin–orbit coupling rest on a further run, with no atom moved. All the others leave it out.", "The hull is built from a list of measured and predicted phases of these elements, in the same method. Most of those were relaxed by a learned potential and then loosely by DFT, which in a few left the potential's cell as it was.", "In our tests the cohesive energies of 22 transition metals missed by 0.4 eV per atom on average, and a compound carries its elements' errors in proportion.", "The states at the Fermi level are averaged over about 0.1 eV.", "A label such as Pd1 counts that element's sites, in the structure's order.", "Our list of phases has no other structure of this formula, so none was compared."], "structure": {"cell": {"a": 4.756, "c": 11.187}, "sites": [["Ba", "2g", 0, 0.5, 0.2711], ["Sr", "1a", 0, 0, 0], ["Pd", "1c", 0.5, 0.5, 0.5], ["Pd", "1d", 0, 0, 0.5], ["Pd", "2g", 0, 0.5, 0.8529], ["Sb", "1b", 0.5, 0.5, 0], ["Sb", "2g", 0, 0.5, 0.6169]], "relaxed_in": "r²SCAN+rVV10", "before_relaxation": {"source": "a calculated one from the Alexandria database", "space_group": "P-4m2", "cell": {"a": 4.823, "c": 11.32}, "sites": [["Ba", "2g", 0, 0.5, 0.273], ["Sr", "1a", 0, 0, 0], ["Pd", "1c", 0.5, 0.5, 0.5], ["Pd", "1d", 0, 0, 0.5], ["Pd", "2g", 0, 0.5, 0.8517], ["Sb", "1b", 0.5, 0.5, 0], ["Sb", "2g", 0, 0.5, 0.6159]]}}, "values": {"formation_energy_eV_per_atom": -0.895, "energy_above_hull_meV_per_atom": 56, "cohesive_energy_eV_per_atom": 4.15, "band_gap_eV": 0.0, "states_at_fermi_level_per_eV_per_atom": 0.43, "unenhanced_sommerfeld_coefficient_mJ_per_K2_per_mol_of_atoms": 1.02, "density_g_per_cm3": 7.57, "volume_Å3_per_atom": 25.31, "magnetic_order": "none", "formation_energy_with_spin_orbit_eV_per_atom": -0.89, "band_gap_with_spin_orbit_eV": 0.0, "states_at_fermi_level_with_spin_orbit_per_eV_per_atom": 0.43, "dimensions_of_bonding": 3, "is_polar": false, "nearest_neighbours_Å": {"Pd–Sb": 2.64, "Sr–Pd": 2.89, "Ba–Pd": 3.49}, "neighbours": {"Ba": "8 Pd (4 at 3.49 and 4 at 3.64 Å), 7 Sb (4 at 3.59, 2 at 3.85 and 1 at 3.87 Å) and 2 Sr at 3.85 Å", "Sr": "4 Pd at 2.89 Å, 4 Sb at 3.36 Å and 4 Ba at 3.85 Å [distorted cuboctahedron]", "Pd1 and Pd2": "4 Sb at 2.71 Å, 4 Pd at 3.36 Å and 4 Ba at 3.49 Å", "Pd3": "3 Sb (1 at 2.64 and 2 at 2.89 Å), 2 Sr at 2.89 Å and 4 Ba at 3.64 Å", "Sb1": "4 Pd at 2.89 Å, 4 Sr at 3.36 Å and 4 Ba at 3.85 Å [distorted cuboctahedron]", "Sb2": "5 Pd (1 at 2.64 and 4 at 2.71 Å) and 4 Ba at 3.59 Å [1 more Ba at 3.87 Å]"}, "lowest_mixture_of_other_formulas": [{"formula": "BaPdSb", "space_group": "P-6m2", "share_of_atoms": 0.6, "formation_energy_eV_per_atom": -1.019, "structure_is_by_analogy": true}, {"formula": "SrPd2Sb", "space_group": "Pna2_1", "share_of_atoms": 0.4, "formation_energy_eV_per_atom": -0.847, "structure_is_by_analogy": true}], "energy_above_that_mixture_meV_per_atom": 56}, "notes_on_the_results": {"notes": ["The formation energy is relative to bcc Ba, fcc Sr (ferromagnetic in r²SCAN+rVV10, unlike the real metal; the moments lower that metal by about 8 meV per Sr atom), fcc Pd (ferromagnetic in r²SCAN+rVV10, unlike the real metal; the moments lower that metal by about 10 meV per Pd atom) and rhombohedral Sb.", "No lower state came from starting with parallel or opposed spins."], "on_the_method": {"known_error": "On compounds with a large volume per atom in our tests, it missed measured formation enthalpies by 0.06 eV per atom and volumes by 1.7% on average. Its competing phases and elements may have used any of our builds. Put on one zero, their energies agreed within 0.13 meV per atom in nine of ten, but about one magnetic run in fifty ended in another state."}}, "run_times": {"relaxation_and_ground_state": ["The learned potential PET-MAD, first guess at the structure, which DFT may not use (10 atoms): 11 s on 4 vCPUs (AMD EPYC).", "r²SCAN+rVV10 single point, 7 runs (10 atoms): from 13 s (128 k-points, light settings) to 33 s (384 k-points) on 4 vCPUs (AMD EPYC), summing to 2.7 min.", "r²SCAN+rVV10 single point, 2 runs (20 atoms, 64 k-points, spin-polarised, light settings): 19 to 22 s each on 16 vCPUs (AMD EPYC).", "r²SCAN+rVV10 relaxation (10 atoms, 144 k-points, 4 steps): 11 s on 16 vCPUs (AMD EPYC).", "r²SCAN+rVV10 single point with band energies (10 atoms, 192 k-points, bands at 101 k-points): 16 s on 16 vCPUs (AMD EPYC).", "r²SCAN+rVV10 single point with density of states (10 atoms, 72 k-points, 576-point k-mesh for the density of states): 13 s on 16 vCPUs (AMD EPYC).", "r²SCAN+rVV10+SOC single point with density of states (10 atoms, 72 k-points, 576-point k-mesh for the density of states): 35 s on 16 vCPUs (AMD EPYC).", "Together these used 42 vCPU-minutes."]}}